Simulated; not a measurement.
{"conductor": "NiSi (MnP type)", "space_group": "Pnma (62)", "shape": "a free-standing (100) film with both faces ending in Si that, as cut, lies 0.87 Å above the next layer, of Ni", "atoms_in_the_bare_cut's_repeat": "Ni6Si6", "cover_on_the_upper_face": "Cl", "nominal_thickness_nm_at_r²SCAN's_lattice": 0.77, "series": ["The (100) films of NiSi (MnP type) with both faces ending in Si that, as cut, lies 0.87 Å above the next layer, of Ni, with Cl on the upper face", "Covers on the 0.77 nm (100) film of NiSi (MnP type) with both faces ending in Si that, as cut, lies 0.87 Å above the next layer, of Ni"], "about": "The ballistic conductance counts the channels that are open along the current, with the atoms at rest. It's the most that this perfect periodic structure could pass, with ideal contacts, and isn't a resistivity: a real line conducts far less once it's longer than a mean free path, and roughness can scatter its surface's states most.", "method": "Plane-wave PAW DFT in VASP, in r²SCAN, PBEsol and RPBE, at 450 eV, with the datasets Si, Cl and Ni, about 13 Å of vacuum and no dipole correction. The structure is r²SCAN's, and in PBEsol and RPBE it's scaled evenly to that method's own bulk volume, without being relaxed again. The self-consistent run, which gives the work function, has a Gaussian smearing of 0.06 eV, and k-points that span 60 Å or more. In its fixed potential we took the bands and their slopes at 934 k-points in r²SCAN, on a mesh that is 3 times as fine near the Fermi level. Our own script then continued each level linearly across its cell of that mesh, found the chemical potential at 300 K, and averaged the number of open channels over the electrons' energies. The bulk's values are calculated likewise, along the same direction. The nominal thickness is that of a layer that holds the conductor's atoms at the bulk's mean volume for an atom. The adsorption energy is over the bare film and half of a molecule of Cl2, at 0 K and with no zero-point energy, so a negative one binds. 1 fΩ m² is 10⁻¹⁵ Ω m², and one quantum is 77.5 µS.", "structure_found_by": "It's a flat cut through the crystal. It keeps r²SCAN's bulk lattice along its plane, in the shortest repeat. PBEsol relaxed all its atoms, both as cut and from a shaken start with no symmetry. The shaken one ended no lower, to within 5 meV, so r²SCAN then relaxed the other. Longer repeats and other packings weren't searched, so it needn't be the lowest form, and a real film might reconstruct or break up. One Cl atom in each repeat was then set on the upper face at 6 places in turn, and the whole film was shaken and relaxed in PBEsol. Those ended up to 0.50 eV apart, and r²SCAN relaxed the lowest, in any symmetry that it nearly had and that cost it no energy. Other coverages, other orders and starts beneath the face weren't tried. The cover has one atom in each repeat of the bare film, or 5.4 per nm². It's perfectly ordered, so it changes the bands but scatters nothing. Its atoms lie 3.3 Å apart, in rows that are 5.6 Å apart and run at 0° to [010] and 90° to [001]. r²SCAN's relaxation has 0.1 eV of smearing, and k-points that span 40 Å or more. With those it also tried a start with parallel moments and one with mixed signs. No moment of 0.1 μB stayed that lowers the cell by 3 meV, so the final runs start with no spin.", "tests": "Our sums gave free electrons' exact conductance within 1% in one, two and three dimensions, but they can miscount at a node or a small gap, usually upwards, unless the mesh there is very fine. Several metals' bulk conductances are within about 1% of those that a second code, our DFT code, gave by another method, and CoSi's and CuAl2's within 3%. A finer mesh moved most tested bulks' by at most about 1%. In seven films, of Cu, Ru, Mo, NiAl, MoP, CoSi and NbAs, a cutoff of 600 eV, 5 Å more vacuum, denser k-points or a finer mesh for the bands moved r²SCAN's conductance by at most 1.1%, its excess energy by 0.4% and its work function by 0.03 eV (0.7%). ", "lab_check": "The conductance hasn't been checked against measurements. The work functions missed our check, on 24 clean faces of ten elements, in films of 1.5 nm or more, against Derry, Kern and Worth's recommended values (as arXiv:1902.07811 quotes them). On average r²SCAN's were 0.28 eV (5.9%) off, PBEsol's 0.20 eV (4.2%) and RPBE's 0.41 eV (8.7%), mostly too low, where our mark was 5%. Their changes between faces were 38 to 43% off, against a mark of 35%, though about 89% had the right sign.", "results": {"r²SCAN": {"ballistic_conductance_along": {"[010]": {"in_quanta_of_2e2_over_h_per_nm_of_width": 5.76, "per_area_of_the_cross_section_per_fOhm_m2": 0.581, "the_bulk's_per_fOhm_m2": 0.566, "over_the_bulk's": 1.03, "over_the_bare_film's": 0.894, "quanta_with_the_chemical_potential_shifted_by_eV": {"-0.2": 6.05, "-0.1": 5.84, "+0.1": 5.69, "+0.2": 4.46}, "conductivity_over_the_bulk's_if_all_states_had_one_lifetime": 0.643}, "[001]": {"in_quanta_of_2e2_over_h_per_nm_of_width": 3.27, "per_area_of_the_cross_section_per_fOhm_m2": 0.33, "the_bulk's_per_fOhm_m2": 0.502, "over_the_bulk's": 0.656, "over_the_bare_film's": 0.827, "quanta_with_the_chemical_potential_shifted_by_eV": {"-0.2": 3.44, "-0.1": 3.4, "+0.1": 3.6, "+0.2": 3.34}, "conductivity_over_the_bulk's_if_all_states_had_one_lifetime": 0.372}}, "density_of_states_at_the_chemical_potential_per_eV_and_atom_of_the_conductor": 0.361, "the_bulk's_density_of_states": 0.248, "mean_of_the_two_faces'_work_functions_eV": 4.8, "adsorption_energy_eV_per_atom": -2.33}, "PBEsol": {"lengths_scaled_by": 0.9976, "ballistic_conductance_along": {"[010]": {"in_quanta_of_2e2_over_h_per_nm_of_width": 5.8, "per_area_of_the_cross_section_per_fOhm_m2": 0.587, "the_bulk's_per_fOhm_m2": 0.577, "over_the_bulk's": 1.02, "over_the_bare_film's": 0.892, "quanta_with_the_chemical_potential_shifted_by_eV": {"-0.2": 6.1, "-0.1": 5.87, "+0.1": 5.71, "+0.2": 4.62}, "conductivity_over_the_bulk's_if_all_states_had_one_lifetime": 0.633}, "[001]": {"in_quanta_of_2e2_over_h_per_nm_of_width": 3.34, "per_area_of_the_cross_section_per_fOhm_m2": 0.338, "the_bulk's_per_fOhm_m2": 0.511, "over_the_bulk's": 0.661, "over_the_bare_film's": 0.83, "quanta_with_the_chemical_potential_shifted_by_eV": {"-0.2": 3.56, "-0.1": 3.5, "+0.1": 3.66, "+0.2": 3.37}, "conductivity_over_the_bulk's_if_all_states_had_one_lifetime": 0.367}}, "density_of_states_at_the_chemical_potential_per_eV_and_atom_of_the_conductor": 0.402, "the_bulk's_density_of_states": 0.258, "mean_of_the_two_faces'_work_functions_eV": 4.76, "adsorption_energy_eV_per_atom": -2.22}, "RPBE": {"lengths_scaled_by": 1.0158, "ballistic_conductance_along": {"[010]": {"in_quanta_of_2e2_over_h_per_nm_of_width": 5.69, "per_area_of_the_cross_section_per_fOhm_m2": 0.565, "the_bulk's_per_fOhm_m2": 0.563, "over_the_bulk's": 1.0, "over_the_bare_film's": 0.899, "quanta_with_the_chemical_potential_shifted_by_eV": {"-0.2": 5.97, "-0.1": 5.79, "+0.1": 5.47, "+0.2": 4.62}, "conductivity_over_the_bulk's_if_all_states_had_one_lifetime": 0.614}, "[001]": {"in_quanta_of_2e2_over_h_per_nm_of_width": 3.26, "per_area_of_the_cross_section_per_fOhm_m2": 0.324, "the_bulk's_per_fOhm_m2": 0.49, "over_the_bulk's": 0.662, "over_the_bare_film's": 0.86, "quanta_with_the_chemical_potential_shifted_by_eV": {"-0.2": 3.45, "-0.1": 3.49, "+0.1": 3.48, "+0.2": 3.31}, "conductivity_over_the_bulk's_if_all_states_had_one_lifetime": 0.351}}, "density_of_states_at_the_chemical_potential_per_eV_and_atom_of_the_conductor": 0.422, "the_bulk's_density_of_states": 0.276, "mean_of_the_two_faces'_work_functions_eV": 4.67, "adsorption_energy_eV_per_atom": -1.85}}, "agreement_on_the_conductance_per_area": {"[010]": {"range_across_methods_as_percent_of_their_mean": 4, "it_is": "within 3% of the bulk's in at least one method"}, "[001]": {"range_across_methods_as_percent_of_their_mean": 4, "it_is": "below the bulk's in every method"}}, "inside_the_film": {"about": "In r²SCAN. The shares of the conductance along [010] weigh each state by its projections on the atoms' spheres, which favour d orbitals.", "layers": 12, "spacings_of_the_top_layers_in_the_bulk_and_here_A": [[0.876, 0.738], [0.08, 0.139], [0.876, 0.795]], "the_cover": {"atoms_per_nm2": 5.4, "height_over_the_conductor's_highest_atom_A": 1.54, "bonds_within_1.25_times_its_shortest_A": {"Si": [2.13], "Ni": [2.43]}, "percent_of_the_conductance": 1.8}, "percent_of_the_conductance_by_layer_from_the_top": [["Si", 2.4], ["Ni", 16.8], ["Ni", 9.4], ["Si", 3.1], ["Si", 2.5], ["Ni", 13.0], ["Ni", 9.6], ["Si", 2.6], ["Si", 3.2], ["Ni", 14.3], ["Ni", 17.1], ["Si", 4.2]]}, "structure_in_r²SCAN": {"repeat_A": [[3.3378, 0.0, 0.0], [0.0, 5.5713, 0.0]], "currents'_directions": {"[010]": [1.0, 0.0, 0.0], "[001]": [0.0, 1.0, 0.0]}, "atoms_A": [["Si", 2.436, 5.223, 7.575], ["Ni", 2.436, 1.844, 8.408], ["Ni", 0.767, 3.943, 8.446], ["Si", 0.767, 0.643, 9.233], ["Si", 2.436, 3.426, 10.02], ["Ni", 2.436, 1.224, 10.939], ["Ni", 0.767, 4.738, 10.987], ["Si", 0.767, 2.557, 11.855], ["Si", 2.436, 5.243, 12.642], ["Ni", 2.436, 1.906, 13.437], ["Ni", 0.767, 4.022, 13.576], ["Si", 0.767, 0.764, 14.314], ["Cl", 0.767, -0.708, 15.853]]}, "run_times": ["r²SCAN relaxation of a bulk crystal, in VASP, 2 runs (8 atoms): 88 to 351 s each on 16 vCPUs (AMD EPYC).", "r²SCAN bands of a bulk crystal, in VASP (8 atoms): 718 s on 32 vCPUs (AMD EPYC).", "PBEsol relaxation of a bulk crystal, in VASP, which ended unfinished (8 atoms): 273 s on 16 vCPUs (AMD EPYC).", "PBEsol relaxation of a bulk crystal, in VASP (8 atoms): 122 s on 16 vCPUs (AMD EPYC).", "PBEsol bands of a bulk crystal, in VASP (8 atoms): 364 s on 32 vCPUs (AMD EPYC).", "RPBE relaxation of a bulk crystal, in VASP, which ended unfinished (8 atoms): 314 s on 16 vCPUs (AMD EPYC).", "RPBE relaxation of a bulk crystal, in VASP (8 atoms): 87 s on 16 vCPUs (AMD EPYC).", "RPBE bands of a bulk crystal, in VASP (8 atoms): 421 s on 32 vCPUs (AMD EPYC).", "PBEsol relaxation of a film, in VASP, 9 runs (12 to 13 atoms): 77 to 1,534 s each on 16 vCPUs (AMD EPYC, Intel Xeon).", "r²SCAN relaxation of a film, in VASP, 2 runs (12 to 13 atoms): 531 to 798 s each on 16 vCPUs (AMD EPYC).", "r²SCAN single point of a film, in VASP, 5 runs (12 to 13 atoms): 534 to 827 s each on 16 vCPUs (AMD EPYC, Intel Xeon).", "r²SCAN bands of a film, in VASP, 2 runs (12 to 13 atoms): 5,730 to 7,240 s each on 16 vCPUs (AMD EPYC).", "r²SCAN single point of a bulk crystal, in VASP (8 atoms): 217 s on 16 vCPUs (Intel Xeon).", "PBEsol bands of a film, in VASP, 2 runs (12 to 13 atoms): 2,564 to 3,205 s each on 16 vCPUs (AMD EPYC, Intel Xeon).", "PBEsol single point of a bulk crystal, in VASP (8 atoms): 86 s on 16 vCPUs (Intel Xeon).", "RPBE bands of a film, in VASP, 2 runs (12 to 13 atoms): 2,053 to 2,789 s each on 16 vCPUs (AMD EPYC, Intel Xeon).", "RPBE single point of a bulk crystal, in VASP (8 atoms): 93 s on 16 vCPUs (Intel Xeon).", "PBEsol relaxation of a film, in VASP, which ended unfinished, 4 runs (13 atoms): 1,227 to 1,854 s each on 16 vCPUs (AMD EPYC, Intel Xeon).", "r²SCAN relaxation of a molecule, in VASP, 2 runs (2 atoms): 20 to 36 s each on 16 vCPUs (Intel Xeon).", "r²SCAN single point of a molecule, in VASP (2 atoms): 18 s on 16 vCPUs (AMD EPYC).", "PBEsol single point of a film, in VASP (12 atoms): 178 s on 16 vCPUs (Intel Xeon).", "PBEsol relaxation of a molecule, in VASP, 2 runs (2 atoms): 10 to 11 s each on 16 vCPUs (Intel Xeon).", "PBEsol single point of a molecule, in VASP (2 atoms): 6 s on 16 vCPUs (Intel Xeon).", "RPBE single point of a film, in VASP (12 atoms): 347 s on 16 vCPUs (AMD EPYC).", "RPBE relaxation of a molecule, in VASP, 2 runs (2 atoms): 8 to 14 s each on 16 vCPUs (AMD EPYC).", "RPBE single point of a molecule, in VASP (2 atoms): 9 s on 16 vCPUs (AMD EPYC)."]}